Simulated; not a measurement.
{"formula": "Sr2CuO2Br2", "space_group": "I4/mmm", "property": "the electronic and static permittivities, Born charges and optical vibrations at Γ", "method": {"name": "the dielectric response, starting from the crystal as relaxed in HSE06", "program": "our DFT code", "run_in": "HSE06", "as_run": ["Our DFT code calculated the response to a field and the vibrations at Γ by perturbation theory in HSE06, for the relaxed crystal, in its magnetic order and averaged over that order's domains. The force constants come from a coarser k-mesh than usual, on which soft polar vibrations come out too soft."], "by_quantity": ["birefringence: HSE06, of the electrons alone, at long wavelengths; in size", "refractive index: HSE06, of the electrons alone, at long wavelengths"], "in_general": "Perturbation theory gives the electronic permittivity and, except in most magnets, the Born charges. Where it can't take the ground state's functional, another stands in. Harmonic vibrations give the ions' part. Against measurements, r²SCAN's electronic permittivity was typically 5% off (HSE06's 2%), at worst 31% high or 66% low, and the top frequency 3%. Across 120 crystals, r²SCAN's static permittivity was typically 4% off below 20, and 21% above. Our DFT code gives the electrons' response and force constants. A repeat uses VASP. Our own scripts take slopes where runs give only forces or Berry phases, impose symmetry and sum rules, find the modes, and apply Gonze and Lee's formulas."}, "caution": "Some of these results are doubtful; see the notes after them.", "structure": {"cell": {"a": 3.974, "c": 18.918}, "sites": [["Sr", "4e", 0, 0, 0.412], ["Cu", "2a", 0, 0, 0], ["O", "4c", 0, 0.5, 0], ["Br", "4e", 0, 0, 0.1647]], "relaxed_in": "HSE06", "starting_structure": "a calculated one from the Materials Project"}, "values": {"electronic_permittivity": 3.62, "static_permittivity": 7.8, "refractive_index": 1.902, "birefringence": 0.18, "lowest_optical_vibration_at_Γ_in_cm⁻¹": 63, "highest_vibration_at_Γ_without_the_longitudinal_shift_in_cm⁻¹": 501, "highest_vibration_at_Γ_with_the_longitudinal_shift_in_cm⁻¹": 548}, "notes_on_the_results": {"notes": ["Our DFT code calculated the response to a field and the vibrations at Γ by perturbation theory in HSE06, for the relaxed crystal, in its magnetic order and averaged over that order's domains. The force constants come from a coarser k-mesh than usual, on which soft polar vibrations come out too soft.", "Electronic permittivity ε∞, with the ions held: 3.84 in the plane of a and b and 3.17 along c, with a mean of 3.62. Well below the gap and above the vibrations, the mean gives a refractive index of 1.902, and the birefringence is 0.180, with the lower index for a field along c.", "Born charges in e, as means over directions: Sr +2.34 (principal values +2.05, +2.49 and +2.49), Cu +2.04 (principal values +1.06, +2.53 and +2.53), O −2.19 (principal values −3.03, −2.00 and −1.53), Br −1.18.", "Static permittivity, with the ions free and the cell held: 8.82 in the plane of a and b and 5.69 along c, with a mean of 7.77. Of the 4.16 that the ions add to the mean, 1.11 comes from the vibration at 166 cm⁻¹ (kinetic energy 44% Sr, 42% Cu and 11% O), 1.01 from that at 334 cm⁻¹ (82% O and 18% Cu) and 0.84 from that at 102 cm⁻¹ (61% Br, 18% Cu and 15% Sr). The polar vibrations' mean frequency, weighted by what each adds and taken over inverse squares, is 154 cm⁻¹.", "Optical vibrations at Γ, without the longitudinal shift, in cm⁻¹: 63 (×2), 97, 102* (×2), 111*, 127 (×2), 146*, 166* (×2), 202, 242, 334* (×2), 384*, 501* (×2). Those marked * are infrared-active. The lowest one's kinetic energy is 72% Br and 28% Sr, and the highest one's 92% O. With the field that a long polar wave brings, the highest frequency in any direction is 548 cm⁻¹, and that vibration's kinetic energy is 87% O and 11% Cu."]}, "run_times": {"this_calculation": ["Our DFT code, HSE06 DFPT Γ-point phonons with their ground state (14 atoms, 15 k-points, spin-polarised): 33 min on 32 vCPUs (Intel Xeon).", "Our DFT code, HSE06 single point (14 atoms, 32 k-points, spin-polarised): 2.5 min on 16 vCPUs (AMD EPYC).", "Our DFT code, HSE06 DFPT permittivity and Born charges with their ground state (14 atoms, 32 k-points, spin-polarised): 8.7 min on 32 vCPUs (AMD EPYC).", "Together these used 23 vCPU-hours."]}}